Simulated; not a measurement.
{"film": "amorphous Ga–Zn oxide (Ga:Zn = 1:1)", "defect": "one added H", "method": "Plane-wave PAW DFT in VASP 6.6.1, with the potentials In_d, Ga_d_GW, Zn, O and H, at 450 eV, in a periodic amorphous cell of about 72 metal atoms, made self-consistent at the one k-point (¼, ¼, ¼). Each run begins with a rough one in PBEsol, which in a charged cell gives a BRMIX warning, as it starts from neutral atoms. Every run is a single point at a structure that r²SCAN relaxed in our DFT code, in a cell that a learned potential had quenched. A defect's structure is a minimum from a search about one site. It needn't be the lowest there, nor its charge the stable one. The cell has one defect for about 100 O, and a uniform background cancels any charge. Its O are matched to the perfect film's by the least movement, which also names any vacant site, and a distance from the defect is from the nearest of that site and its H. r²SCAN and LAK are meta-GGAs, and HSE06 is a screened hybrid. A quadrupole coupling, as NMR sees it, is C_Q = eQV_zz/h, where V_zz is the largest principal value in size of the electric field gradient at the nucleus, with the atoms at rest and no spin. η is that tensor's asymmetry, from 0 to 1, and near 1 the sign of C_Q means little. Q is 2.85783 for ²H, −25.58 for ¹⁷O, 772 for ¹¹⁵In, 107 for ⁷¹Ga and 122 for ⁶⁷Zn, in mb (Pyykkö, Mol. Phys. 116, 1328, 2018), the last good to 8%. The cores are frozen, so their polarisation is left out. The atoms described are any H, any hydroxyl's O, the nearest metal to any H on metal and, where electrons are trapped, the nearby metal or pair of metals whose spheres gain most s electrons in r²SCAN. Beside an H, those must also match the metals that hold the electrons in our DFT code. If that leaves no O or no metal, the most changed one is added, which is that within 4 Å whose 1s level the defect moves most, up or down. In, Ga and Zn count as bonded to O within 2.65, 2.35 and 2.5 Å, and to H within 2.45, 2.2 and 2.25, and H to O within 1.3.", "film's_making": "The film is modelled by 8 cubic, periodic and stoichiometric cells of 162 atoms, with no surface and no hydrogen of their own. A learned potential cooled each from a melt, at 10 K/ps from 1,900 to 700 K, at no pressure. r²SCAN relaxed the cells to zero pressure, though a cube keeps a shear stress of about 1 GPa, and aged them: it put a vacancy (neutral, and +2) or a proton at each O, or a hydride beside each metal atom, relaxed, undid that and relaxed again, and kept any form that was over 0.04 eV lower with no O–O or metal–metal bond. A wider search can still find lower ones. A sputtered or ALD film isn't made so, and its structure may differ.", "known_errors": "Against PySCF's r²SCAN with all electrons in 11 small molecules, the gradients at In, Ga and Zn were on average 10 to 12% too small with the usual potentials, and 2 to 4% with semicore ones, which free the next s and p shells. With either they were about 4% too small at O, and 3% too large at H. In four cells of amorphous InGaZnO₄, semicore potentials raised In's by 10%, Ga's by 9% and Zn's by 4%. No value here is corrected for that. In five defects' cells with the usual potentials, a cutoff of 600 eV or four k-points moved an element's in r²SCAN by under 1% on average. No larger cell was tried, and no second code has repeated a film.", "lab_check": "Against seven measured couplings of Zn, Ga and O in crystalline oxides and hydroxides, r²SCAN's median miss was 20%, which misses our bar of 15%, LAK's 20% and HSE06's 18%. r²SCAN's were 20 to 26% too small at three Ga, 43% at the one Zn, and up to 17% too large at three O. With semicore potentials, which we tried afterwards, its median miss was 18%. We found none at In or H, or in a film.", "series": "Quadrupole couplings: added H atoms in amorphous Ga–Zn oxide (Ga:Zn = 1:1)", "cell": {"name": "cell 7, site 150", "atoms_with_no_defect": "Ga36 Zn36 O90", "side_Å": 12.69, "film's_density_g/cm³": 5.17}, "charge": "−1", "hydrogen_is": "H on metal", "atoms_within_4_Å_of_the_defect_or_described_below,_by_their_numbers_in_this_cell,_xyz_in_Å": "H 162: 0.00 0.00 0.00; Zn 68: 0.05 -0.25 -1.66; Ga 3: -0.18 1.75 0.37; O 160: -1.12 1.86 -1.26; O 119: 0.79 1.25 2.05; O 158: 1.40 -1.88 1.30; O 96: 1.60 2.15 -0.26; O 150: -1.90 -0.86 -1.73; O 133: -2.06 1.63 1.31; O 88: 0.96 -2.15 -2.00; Zn 65: 1.97 -2.42 -0.43; Zn 36: -2.77 0.85 -1.31; Ga 23: 2.44 1.62 1.26; O 129: 1.41 0.38 -2.88; Zn 49: -2.03 -2.61 -0.85; Zn 43: 0.13 -3.14 1.81; O 154: 3.40 0.06 1.30; Ga 17: 0.13 0.74 3.65; O 111: -0.72 -3.69 0.10; O 120: -0.43 3.68 1.03; Ga 1: 2.74 -1.31 2.37; Ga 4: -2.83 0.67 2.64", "about_this_form": ["This form came from a search for H on metal, which usually isn't the lowest at this charge: in r²SCAN a hydroxyl beside a metal–metal bond is often lower."], "nuclei": [{"nucleus": "²H of atom 162", "is": "an H on metal", "neighbours_(and_how_many_O_each_metal_has)": "Zn at 1.68 Å (4 O), Ga at 1.80 Å (5 O); nearest O at 2.51 and 2.53 Å", "C_Q_MHz": {"r²SCAN": 0.046, "LAK": 0.047, "HSE06": 0.047}, "η": {"r²SCAN": 0.66, "LAK": 0.65, "HSE06": 0.66}}, {"nucleus": "¹⁷O of atom 160", "is": "the most changed O within 4 Å", "neighbours_(and_how_many_O_each_metal_has)": "Ga at 1.86 Å (5 O), Ga at 1.88 Å (5 O), Zn at 1.94 Å (4 O), Zn at 2.45 Å (4 O)", "from_the_defect_Å": 2.51, "in_the_perfect_film": "Ga at 1.86 Å (5 O), Zn at 1.98 Å (4 O), Ga at 1.98 Å (5 O), Zn at 2.22 Å (4 O)", "moved_from_there_Å": 0.34, "in_the_perfect_film_in_r²SCAN": {"C_Q_MHz": -2.97, "η": 0.75}, "C_Q_MHz": {"r²SCAN": -3.17, "LAK": -3.0, "HSE06": -3.36}, "η": {"r²SCAN": 0.97, "LAK": 0.94, "HSE06": 0.96}}, {"nucleus": "⁶⁷Zn of atom 68", "is": "the nearest metal to an H on metal", "neighbours": "O at 1.93, 2.04, 2.13 and 2.45 Å; H at 1.68 Å; nearest metal Ga at 2.86 Å", "from_the_defect_Å": 1.68, "in_the_perfect_film": "O at 1.89, 1.96, 2.07 and 2.22 Å; nearest metal Zn at 3.03 Å", "moved_from_there_Å": 0.38, "in_the_perfect_film_in_r²SCAN": {"C_Q_MHz": 45.8, "η": 0.67}, "C_Q_MHz": {"r²SCAN": -22.0, "LAK": -22.3, "HSE06": -22.8}, "η": {"r²SCAN": 0.7, "LAK": 0.71, "HSE06": 0.7}}], "other_atoms_within_4_Å": {"columns": "the atom (and its neighbours), its distance from the defect in Å, C_Q in MHz in the perfect film in r²SCAN, the same here in r²SCAN, LAK and HSE06, and η here in r²SCAN", "rows": ["Ga 3 (5 O and 1 H, was 5 O) 1.80 16.8 -12.2 -12.2 -12.6 0.26", "O 119 (Ga3) 2.53 5.74 5.98 5.62 6.16 0.51", "O 158 (GaZn2) 2.68 3.80 4.38 4.17 4.48 0.65", "O 96 (Ga2Zn) 2.69 4.07 4.43 4.14 4.60 0.55", "O 150 (Zn4) 2.71 0.66 0.54 0.43 0.63 0.85", "O 133 (Ga3) 2.94 5.23 5.27 5.01 5.40 0.35", "O 88 (GaZn3, was GaZn2) 3.09 4.17 -3.84 -3.60 -4.02 0.71", "Zn 65 (4 O) 3.15 23.7 24.8 25.1 25.4 0.91", "Zn 36 (4 O) 3.18 -22.1 19.5 19.9 20.1 0.98", "Ga 23 (4 O) 3.19 23.3 17.2 17.2 17.7 0.42", "O 129 (GaZn2) 3.23 5.18 5.36 4.95 5.56 0.41", "Zn 49 (4 O) 3.42 22.7 23.6 24.0 24.0 0.60", "Zn 43 (4 O) 3.63 27.8 -29.8 30.1 -30.9 0.99", "O 154 (Ga3) 3.64 5.39 5.41 5.02 5.64 0.57", "Ga 17 (4 O) 3.72 24.5 27.1 27.2 27.9 0.22", "O 111 (GaZn2) 3.76 3.90 4.14 3.97 4.22 0.38", "O 120 (Ga3) 3.84 4.98 5.16 4.79 5.36 0.36", "Ga 1 (4 O) 3.86 -23.6 -24.2 -24.2 -25.5 0.31", "Ga 4 (4 O) 3.93 22.0 23.4 23.3 24.3 0.33"]}, "run_times": ["r²SCAN ground state, with core levels and field gradients, in VASP, 2 runs (162 to 163 atoms): 479 to 645 s each on 16 vCPUs (AMD EPYC).", "LAK ground state, with core levels and field gradients, in VASP (163 atoms): 759 s on 16 vCPUs (AMD EPYC).", "HSE06 ground state, with core levels and field gradients, in VASP (163 atoms): 2,973 s on 16 vCPUs (AMD EPYC)."]}